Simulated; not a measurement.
{"property": "capture of carriers at a defect's level", "host": "zinc-blende ZnSe", "formula": "ZnSe", "space_group": "F-43m", "defect": "Cu on a site of Zn", "symbol": "Cu_Zn", "level": "(0/-1)", "series": ["Capture at the levels of Cu_Zn in zinc-blende ZnSe", "Capture at the (0/-1) level of Cu_Zn in zinc-blende ZnSe, alone and with a neighbouring defect", "Capture at the (0/-1) level of defects on a site of Zn in zinc-blende ZnSe", "Capture at the (0/-1) level of Cu on a cation's site, in several hosts"], "method": "Every value is calculated by DFT, and not measured, in our plane-wave PAW DFT code. Each is under its method's name: the screened hybrid HSE06; DD-r²SCAN, which is r²SCAN with a share of 1/ε∞ = 0.156 of unscreened exact exchange; the middle-range hybrid HISS; or plain r²SCAN, whose gap is too narrow. The cell has 216 sites, on r²SCAN's lattice, with one mean-value k-point and smooth cutoffs centred on 360 eV (HSE06 and HISS) and 450 eV (DD-r²SCAN and r²SCAN). The defect's runs and the band edges take large frozen cores for Se. Each charge's start came from a search of many sites, shapes and spins in r²SCAN and HSE06. HSE06 relaxed those starts. To find two states that a downhill path joins, one charge's structure is then given the other charge and relaxed. Each method relaxed both states at those spins, and followed each along the line through the minima, with closed shells kept unpolarised. Lower electronic states were searched for at both minima's structures, and not at the other points. The points take a looser SCF tolerance than the default, which moved a test's energy by under 0.2 meV. Where the carrier leaves its orbital on the defect, the difference of the two curves is extended as a straight line. Levels have Kumagai and Oba's correction (Phys. Rev. B 89, 195205), and count from that method's own band edges. The ions beyond the cell are added, as a second vibration that a point charge displaces, to the relaxation energies, Huang–Rhys factors, light, barriers and cross-sections. Cross-sections follow Alkauskas, Yan and Van de Walle (Phys. Rev. B 90, 075202), on each method's anharmonic curves. All take HSE06's electron–phonon coupling with the bands within 26 meV of the edge, uncorrected for the cell's charge, and a point charge's Sommerfeld factor at HSE06's harmonic mean mass. That analysis is by our own code. There is no spin–orbit coupling, dispersion term, vibrational entropy or narrowing of the gap by vibrations.", "lab_check": {"result": "This kind missed most of the marks that were set before it was compared with measurements. Only its levels passed. The figures are HSE06's, mostly for Si, Ge and GaN, and no gate oxide or silicon nitride was checked.", "levels": "Passed in HSE06 and DD-r²SCAN, and missed in the other two. 55 of 57 were found, and missed by 0.13 eV on average (10% of the gap), and by up to 0.67. DD-r²SCAN's missed by 0.13, HISS's by 0.18 and r²SCAN's by 0.28. Differences within a host missed by 0.14 eV, which is 90% of their mean size, though those over 0.2 eV had the right sign in 93% of pairs. The only three in oxides (Ga₂O₃ and ZnO) were all about 0.4 eV too shallow (34 to 71% of their depth). HSE06's gaps of GaN and AlN are 8% too narrow, and the other hybrids' 5 to 16% too wide. Oxides' gaps may be further off.", "relaxation_energies": "Missed. 20 were too large by 0.17 eV on average (53% of the measured mean), as an offset and not a factor, and the other hybrids' were larger still. In GaN about 0.07 eV of that comes from how the measured ones are defined. Changes within a host were good to 28%, and those over 0.1 eV had the right sign in 96% of pairs. Ten phonon energies were 37% too low, largely as they leave out the ions beyond the cell.", "light": "Missed. All 16 energies were too low, by 0.45 eV on average (17%; DD-r²SCAN's missed by 12% and HISS's by 11%) and by up to 1.3 in ZnO, though changes over 0.2 eV within a host all had the right sign. Ten widths in GaN were within 11% on average, but their order was unreliable.", "cross_sections": "Missed badly. 30 of 44 got a value. The 16 that release under three times their relaxation energy were off by a median factor of 10, and by up to 10⁵. The other 14 were off by a median factor of about 6,000, and by up to 10¹⁰ or more, nearly all too low, as were all 7 at attractive centres.", "barriers": "Missed. The cross-sections' own had a value for only 11, which missed by 0.02 eV on average, or as much as their size. Of the 16 classical barriers on the curves, 8 were under 0.1 eV, and the rest were 0.12 to 2.3 eV. So a high barrier or a small cross-section here doesn't show that the real capture is slow."}, "known_error": "A random sample, of 69 levels of 25 defects, was repeated in HSE06 in a cell about twice as large, at one k-point. In gaps over 2 eV the levels moved by 0.3% of the gap on average, the relaxation energies by 1.5% of their mean and the barriers by 5% of theirs. In narrower gaps those were 1.3%, 7% and 27%, the last mostly in a few cases. Cross-sections typically moved under twofold, but at worst by over 10⁵ (in Ge). By the later, fuller set of those repeats, about one in nine distances between the minima, and one in seven Huang–Rhys factors, moved by 10% or more. Searching 26 crossings in all coordinates changed their barriers by about 20% of their mean, and lowered 5 by over 0.1 eV. In a small cell, VASP's HSE06 repeated 172 sums of the two relaxation energies to 0.3% of their mean in the wider gaps, and to 0.5% in the narrower. In one more it ended in another electronic state, and was 55% higher. A barrier that rests on an extended curve is rough. Searching 47 defects again, with three times the random moves, found a state that was over 0.1 eV lower at 5 of their 154 stable charges (3%), all in oxides.", "definitions": "Q is the mass-weighted distance along the straight line from the higher charge's minimum (x = 0) to the lower's (x = 1). A charge's relaxation energy is its energy at the other's structure above its own minimum. Its phonon energy is from the cell's curvature along Q about that minimum, and its Huang–Rhys factor counts the phonons in its relaxation. A barrier on the curves is the least classical energy at which the two states meet, with the carrier at its band's edge. Tunnelling or a crossing off the line can make a real activation energy far lower, and a repulsive centre's field adds to it. Marcus's is (released − λ)²/4λ, for the mean relaxation energy λ, where the two are within twofold. A capture is inverted if it releases more than the final charge's relaxation energy. Light's energies are vertical ones, between the level and that band's edge. They're given where they lie in the gap and both charges keep the carrier on the defect, and don't show that it glows. A width is at half height, for a Gaussian. It takes one vibration along the line for all those in the cell, and so is narrower than they would give wherever soft and stiff ones both take part. A cross-section is for direct capture by many phonons alone, into one final structure, and is the coefficient over √(3kT/m), with the density-of-states mass. It leaves out capture through excited or hydrogen-like states, other vibrations, Auger capture and light, so a real one can be far larger. The carrier is taken to be in its band, though many oxides trap holes by themselves. A host's atom between the sites, with an empty site beside it, has sometimes just swung aside by about 1 Å, with its bonds whole. A small v is a vacancy.", "band_gap_eV": {"HSE06": 2.42, "DD-r²SCAN": 2.81, "HISS": 2.86, "r²SCAN": 1.88}, "level_above_valence_band_eV": {"HSE06": 0.64, "DD-r²SCAN": 0.86, "HISS": 0.72, "r²SCAN": 0.49}, "distance_between_the_minima_u½Å": {"HSE06": 2.58, "DD-r²SCAN": 2.4, "HISS": 2.37, "r²SCAN": 1.84}, "longest_move_of_an_atom_Å": {"HSE06": 0.1, "DD-r²SCAN": 0.09, "HISS": 0.09, "r²SCAN": 0.07}, "part_of_each_relaxation_energy_from_ions_beyond_the_cell_eV": 0.06, "states": [{"charge": 0, "net_spin_μB": 1, "structure_in_HSE06": "One Cu lies on a 4-fold site of Zn, with 4 Se at 2.41 to 2.43 Å.", "relaxation_energy_eV": {"HSE06": 0.19, "DD-r²SCAN": 0.19, "HISS": 0.22, "r²SCAN": 0.13}, "phonon_energy_meV": {"HSE06": 13, "DD-r²SCAN": 14, "HISS": 15, "r²SCAN": 13}, "Huang_Rhys_factor": {"HSE06": 12.0, "DD-r²SCAN": 11.0, "HISS": 12.0, "r²SCAN": 7.3}}, {"charge": -1, "net_spin_μB": 0, "structure_in_HSE06": "One Cu lies on a 4-fold site of Zn, with 4 Se at 2.42 Å.", "relaxation_energy_eV": {"HSE06": 0.21, "DD-r²SCAN": 0.21, "HISS": 0.23, "r²SCAN": 0.14}, "phonon_energy_meV": {"HSE06": 14, "DD-r²SCAN": 15, "HISS": 16, "r²SCAN": 15}, "Huang_Rhys_factor": {"HSE06": 13.0, "DD-r²SCAN": 12.0, "HISS": 12.0, "r²SCAN": 7.7}}], "electron_capture": {"reaction": "Cu_Zn(0) + e⁻ → Cu_Zn(-1)", "centre": "neutral", "energy_released_eV": {"HSE06": 1.78, "DD-r²SCAN": 1.95, "HISS": 2.14, "r²SCAN": 1.38}, "barrier_on_the_curves_eV": {"HSE06": "over 2.5", "DD-r²SCAN": "over 2.5", "HISS": "over 2.5"}, "Marcus's_barrier_eV": {"HSE06": "over 2.5", "DD-r²SCAN": "over 2.5", "HISS": "over 2.5", "r²SCAN": "over 2.5"}, "emitted_light_eV": {"HSE06": 1.57, "DD-r²SCAN": 1.74, "HISS": 1.91, "r²SCAN": 1.24}, "its_width_at_0_K_eV": {"HSE06": 0.15, "DD-r²SCAN": 0.15, "HISS": 0.16, "r²SCAN": 0.13}, "absorbed_light_that_frees_the_carrier_eV": {"HSE06": 1.97, "DD-r²SCAN": 2.14, "HISS": 2.36, "r²SCAN": 1.51}, "doubts_on_the_cross_section": "In HSE06 the capture releases over three times its relaxation energy, where one vibration gives far too little, and other routes usually take over. The coupling along the line is very weak, as it is where symmetry forbids it, so other vibrations, or a band just past the edge, may carry the capture. The coupling is that of one of several orbitals of nearly the same energy, so the carrier's own may differ.", "direct_multiphonon_cross_section_at_300_K_cm²": {"HSE06": "under 1e-24", "DD-r²SCAN": "under 1e-24", "HISS": "under 1e-24", "r²SCAN": "under 1e-24"}, "in_HSE06": {"coupling_eV_per_u½Å": 0.0, "coupling_taken_at": "Cu_Zn(-1)", "Sommerfeld_factor_at_300_K": 1.0}}, "hole_capture": {"reaction": "Cu_Zn(-1) + h⁺ → Cu_Zn(0)", "centre": "attractive", "energy_released_eV": {"HSE06": 0.64, "DD-r²SCAN": 0.86, "HISS": 0.72, "r²SCAN": 0.49}, "barrier_rests_on_an_extended_curve_in": "HSE06, DD-r²SCAN, HISS and r²SCAN", "Marcus's_barrier_eV": {"HSE06": 0.25, "DD-r²SCAN": 0.55, "HISS": 0.27, "r²SCAN": 0.23}, "emitted_light_eV": {"HSE06": 0.45, "DD-r²SCAN": 0.67, "HISS": 0.5, "r²SCAN": 0.36}, "its_width_at_0_K_eV": {"HSE06": 0.14, "DD-r²SCAN": 0.14, "HISS": 0.15, "r²SCAN": 0.12}, "absorbed_light_that_frees_the_carrier_eV": {"HSE06": 0.85, "DD-r²SCAN": 1.07, "HISS": 0.95, "r²SCAN": 0.64}, "doubts_on_the_cross_section": "In HSE06 the capture releases over three times its relaxation energy, where one vibration gives far too little, and other routes usually take over. An attractive centre often captures much faster through its hydrogen-like states.", "direct_multiphonon_cross_section_at_300_K_cm²": {"HSE06": 4.1e-17, "DD-r²SCAN": 2.7e-21, "HISS": 1.5e-17, "r²SCAN": 8.7e-17}, "its_range_among_the_hybrids_in_decades": 4.2, "in_HSE06": {"coupling_eV_per_u½Å": 0.013, "coupling_taken_at": "Cu_Zn(0)", "Sommerfeld_factor_at_300_K": 9.2, "coefficient_at_300_K_cm³_per_s": 5e-10, "cross_section_cm²": {"150 K": 1.3e-18, "450 K": 3.1e-16}, "its_activation_energy_near_300_K_eV": 0.14}}, "agreement_between_methods": {"the_level_lies": {"in the gap's lower half": "HSE06, DD-r²SCAN, HISS and r²SCAN"}, "the_lower_barrier_on_the_curves_is": {"the hole's": "HSE06, DD-r²SCAN, HISS and r²SCAN"}, "the_electron's_capture_is": {"inverted": "HSE06, DD-r²SCAN, HISS and r²SCAN"}, "the_hole's_capture_is": {"inverted": "HSE06, DD-r²SCAN, HISS and r²SCAN"}, "range_of_λ_among_the_hybrids_as_percent_of_its_mean": 11}, "atoms_in_HSE06": {"orbital_that_takes_the_carrier": "By Löwdin's projections at x = 0.5 and one k-point, which can make like atoms differ, it has 42% on Cu1 (mostly d), 16% on Se1 (mostly p), 9% on Se2 (mostly p) and 9% on Se3 (mostly p), and 4% on the half of the atoms that is furthest from the defect.", "bonds_and_near_distances_that_change_most_Å_from_0_to_-1": ["Zn3–Se1 2.470 → 2.414", "Zn4–Se1 2.470 → 2.414", "Zn1–Se2 2.466 → 2.414", "Zn2–Se3 2.466 → 2.414", "Zn6–Se2 2.453 → 2.414", "Zn5–Se3 2.453 → 2.414"], "columns": "atom | place at x = 0, in Å from the defect's middle | move to x = 1, in Å | moments at x = 0 and 1, in μB | Bader charges likewise", "nearest_atoms": ["Cu1 | 0.00 0.00 0.00 | 0.00 0.00 0.01 | 0.47 0.00 | 0.60 0.38", "Se1 | 1.42 1.42 1.33 | -0.02 -0.02 0.07 | 0.13 0.00 | -0.77 -0.82", "Se2 | -1.41 1.44 -1.33 | 0.01 -0.04 -0.06 | 0.08 0.00 | -0.80 -0.82", "Se3 | 1.44 -1.41 -1.33 | -0.04 0.01 -0.06 | 0.08 0.00 | -0.80 -0.82", "Se4 | -1.42 -1.42 1.36 | 0.03 0.03 0.04 | 0.05 0.00 | -0.82 -0.82", "Zn1 | -2.81 0.01 -2.77 | 0.01 0.02 -0.03 | 0.01 0.00 | 0.85 0.85", "Zn2 | 0.01 -2.81 -2.77 | 0.02 0.01 -0.03 | 0.01 0.00 | 0.85 0.85", "Zn3 | 2.81 0.00 2.79 | -0.01 0.04 0.02 | 0.01 0.00 | 0.85 0.85", "Zn4 | 0.00 2.81 2.79 | 0.04 -0.01 0.02 | 0.01 0.00 | 0.85 0.85", "Zn5 | 2.83 -0.01 -2.79 | -0.02 -0.03 -0.01 | 0.00 0.00 | 0.85 0.85", "Zn6 | -0.01 2.83 -2.79 | -0.03 -0.02 -0.01 | 0.00 0.00 | 0.85 0.85", "Zn7 | 2.86 2.86 -0.02 | -0.05 -0.06 0.06 | 0.00 0.00 | 0.85 0.85", "Zn8 | 2.86 -2.86 0.02 | -0.05 0.06 -0.04 | 0.00 0.00 | 0.85 0.85", "Zn9 | -2.86 2.86 0.02 | 0.06 -0.05 -0.04 | 0.00 0.00 | 0.85 0.85"]}, "curves_in_HSE06": {"columns": "x | Q in u½Å | the cell's energy in eV above its own minimum, of Cu_Zn(0) | of Cu_Zn(-1). Brackets mark a point that the curve leaves out, as one charge's electrons are changing their state there or before it, and a dash one that wasn't obtained.", "points": ["-4.60 | -11.86 | 2.584 | 4.050", "-3.32 | -8.56 | 1.388 | 2.505", "-2.14 | -5.52 | 0.591 | 1.368", "-1.02 | -2.64 | 0.138 | 0.585", "0.00 | 0.00 | 0.000 | 0.146", "0.25 | 0.64 | 0.009 | 0.083", "0.50 | 1.29 | 0.034 | 0.037", "0.75 | 1.93 | 0.076 | 0.009", "1.00 | 2.58 | 0.133 | 0.000", "1.96 | 5.06 | (0.425) | 0.144", "2.96 | 7.62 | – | 0.608", "3.95 | 10.18 | – | 1.408", "4.97 | 12.81 | – | 2.608"]}, "host_crystal": {"primitive_cell_Å": ["2.8333 -2.8333 0.0000", "-2.8333 0.0000 -2.8333", "2.8333 2.8333 0.0000"], "supercell_matrix": [[-3, 0, 3], [-3, 0, -3], [-3, -6, -3]], "nearest_image_Å": 17, "means_over_directions_in_r²SCAN": {"optical_permittivity": 6.41, "static_permittivity": 9.46, "mean_longitudinal_optical_phonon_meV": 31}, "masses_of_one_band_and_valley_in_HSE06": {"electron": {"density_of_states": 0.13, "harmonic_mean": 0.13}, "hole": {"density_of_states": 0.92, "harmonic_mean": 0.28}}}, "run_times": ["HSE06 relaxation and search for lower electronic states in our DFT code, 3 runs (216 atoms): 34 to 75 s each on one H100.", "HSE06 in our DFT code: both charges' relaxations, the points of both curves, and the searches for lower electronic states (216 atoms): 496 s on one H100.", "HSE06 relaxation of the perfect supercell, and band edges in the primitive cell, in our DFT code (216 atoms): 14 s on one H200.", "HSE06 electron–phonon couplings with the band edges in our DFT code (216 atoms): 271 s on one H100.", "DD-r²SCAN in our DFT code: both charges' relaxations, the points of both curves, and the searches for lower electronic states (216 atoms): 606 s on one H100.", "DD-r²SCAN relaxation of the perfect supercell, and band edges in the primitive cell, in our DFT code (216 atoms): 22 s on one H100.", "HISS in our DFT code: both charges' relaxations, the points of both curves, and the searches for lower electronic states (216 atoms): 559 s on one H100.", "HISS relaxation of the perfect supercell, and band edges in the primitive cell, in our DFT code (216 atoms): 28 s on one H200.", "r²SCAN in our DFT code: both charges' relaxations, the points of both curves, and the searches for lower electronic states (216 atoms): 3,628 s on 32 vCPUs (AMD EPYC 9755).", "r²SCAN relaxation of the perfect supercell, and band edges in the primitive cell, in our DFT code (216 atoms): 61 s on 32 vCPUs (AMD EPYC 9755)."]}